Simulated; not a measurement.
{"material": "amorphous LaAlO₃", "defect": "interstitial C", "method": "These results are calculated by density functional theory, in the hybrid HSE06 unless a key names another functional. The film is modelled by 6 periodic cells, with no surface, which were chosen from 8 for a low energy and a wide gap. First the learned potential PET-MAD-S 1.6 quenched them from the melt at about 60 K/ps, with springs to keep hot anions from pairing. r²SCAN then aged each by keeping whichever of over 100 local disturbances lowered it, and r²SCAN+rVV10 relaxed it to zero stress. Plain r²SCAN then relaxed its atoms once more. Each site is a random hollow of a cell. The film only relaxes about the defect, and isn't melted or annealed with it, so an impurity that was there during growth may be bonded otherwise. The search can move the defect by a bond or more, and to another place at each charge. Our plane-wave PAW DFT code relaxed each charge at fixed volume and spin, first in r²SCAN (500 eV) from distorted starts and from the neighbouring charges' structures, and then in HSE06 (450 eV) from the best of those, at the k-point (¼, ¼, ¼), with Γ too for the band edges. Spin–orbit coupling and zero-point motion are left out. Charged cells have Kumagai and Oba's correction, and vertical levels that of Gake et al., both in our own code, with the film's dielectric constants from perturbation theory in r²SCAN, at Γ in one to three of its cells.", "known_error": "In our tests, mostly on vacancies, H and main-group guests in oxides and nitrides, a site's thermodynamic level in HSE06 moved by 0.05 eV in VASP at the same structures (root mean square), by 0.2 in a cell four times as large, and by 0.2 with 60% more starts, which moved a mean of six sites by 0.1. Most hardly moved, and a few by 1 eV or more. Those starts moved HSE06's vertical levels by 0.4 eV, and formation energies in both HSE06 and r²SCAN by 0.2, apart from two sites in Si₃N₄. Where we compared them, HSE06's gaps of such cells lay from about 1.5 eV under measured ones (SiO₂ and AlN) to about 1 over (Nb₂O₅), so whether a level near an edge is in a real film's gap isn't settled.", "check_against_measurements": "In HSE06, eleven vertical levels in amorphous oxides were 0.9 eV from measured absorption, photoemission and detrapping energies (root mean square), which misses our bar of 0.6, though an absorption also has the attraction that these leave out. The error in a change was 1.2 eV, against 2.1 for predicting none. HSE06's thermodynamic levels in two silicate glasses failed against redox potentials in melts: under 80% of pairs were in order, and changes were worse than predicting none. A melt compensates each charge and these cells don't, and the errors follow the defect's charge, by about 1 eV for each unit.", "definitions": "A level is the Fermi level at which two relaxed charges are equal in energy, whatever barrier lies between them. A vertical level keeps the atoms of its first charge, and has no attraction between electron and hole. Each method's edges are its own highest filled and lowest empty levels of the same cell with nothing added. They can be tail states, and they and the film's own traps can lie on the miscoordinated atoms that a fast quench leaves. U is the level at which a charge gains an electron less that at which it loses one. It is given only at sites where every carrier is on or beside the defect, and the spin on the C changes in both steps with no bond between anions made or broken, so its mean needn't be the difference of the mean levels. A carrier counts as spread if under about half of it lies in a sphere of 15 atoms' volume. So small a cell can't hold a shallow, hydrogen-like state. A state with no unpaired electron is spin-restricted. Each method has its own state of each charge, which is the lowest that it found, except that one with a spread carrier has to be 0.7 eV lower to count, and one with a carrier trapped elsewhere 0.5 eV. Charges that weren't tried can be lower, as the film itself can trap further carriers. A bond is any contact within 0.45 Å of the covalent radii's sum that no third atom bridges at over 80°. Formation energies have the Fermi level at the method's own valence edge, and exchange atoms with graphite. They leave out what the glass itself gained, where undoing the defect shows a gain. If the C held all the change, its formal valence would be the charge. An atom's spin or share is that in its Voronoi cell.", "charges_tried": ["+4", "+3", "+2", "+1", "0", "−1", "−2", "−3", "−4"], "site": "4 of 6", "place_angstrom": [11.66, 10.6, 4.87], "the_host_cells_atoms_by_number_of_bonds_in_r2scan": {"Al": {"4": 18, "5": 3}, "La": {"5": 1, "6": 6, "7": 10, "8": 4}, "O": {"3": 24, "4": 37, "5": 2}}, "structure_before_relaxing_made_from_the_r2scan_host": {"lattice_angstrom": [[11.902, 0.351, 0.035], [0.346, 11.219, -0.423], [0.026, -0.409, 11.36]], "positions_angstrom": {"Al1": [9.3, 8.89, 8.03], "Al2": [11.75, 7.16, 7.25], "Al3": [11.86, 4.49, 6.2], "Al4": [4.35, 1.67, 6.8], "Al5": [8.43, 8.56, 0.82], "Al6": [2.98, 4.96, 9.39], "Al7": [7.0, 9.37, 9.69], "Al8": [3.85, 4.18, 2.3], "Al9": [6.9, 2.57, 5.66], "Al10": [3.5, 7.81, 3.26], "Al11": [11.81, 8.93, 9.89], "Al12": [4.44, 10.61, 8.64], "Al13": [4.52, 2.49, 10.44], "Al14": [7.47, 3.2, 0.11], "Al15": [6.92, 3.77, 2.6], "Al16": [9.24, 3.97, 4.76], "Al17": [11.14, 1.96, 3.05], "Al18": [2.06, 10.48, 10.51], "Al19": [3.44, 1.39, 0.8], "Al20": [4.9, 1.44, 3.65], "Al21": [9.99, 2.93, 9.36], "La22": [5.13, 9.78, 1.43], "La23": [1.77, 1.89, 4.65], "La24": [2.36, 7.33, 0.39], "La25": [8.06, 5.72, 7.54], "La26": [3.8, 4.68, 5.91], "La27": [9.76, 8.42, 4.97], "La28": [6.03, 10.13, 5.41], "La29": [9.62, 0.05, 11.1], "La30": [11.67, 9.86, 2.2], "La31": [1.97, 9.15, 6.77], "La32": [8.18, 0.57, 3.15], "La33": [9.5, 5.98, 2.02], "La34": [11.05, 5.88, 10.09], "La35": [6.25, 5.96, 11.46], "La36": [5.01, 7.25, 8.21], "La37": [10.38, 0.74, 6.16], "La38": [7.34, 1.38, 8.5], "La39": [1.22, 1.65, 8.37], "La40": [0.93, 6.02, 3.69], "La41": [6.2, 6.78, 4.0], "La42": [1.05, 3.59, 0.58], "O43": [6.67, 6.02, 9.24], "O44": [5.27, 9.36, 9.53], "O45": [6.36, 11.12, 3.05], "O46": [8.87, 2.27, 10.58], "O47": [7.46, 8.31, 5.11], "O48": [4.96, 0.54, 7.99], "O49": [7.23, 2.28, 1.58], "O50": [0.37, 2.91, 2.79], "O51": [3.19, 5.73, 7.82], "O52": [6.2, 2.88, 10.28], "O53": [7.64, 4.69, 0.99], "O54": [12.26, 10.57, 10.26], "O55": [4.11, 6.01, 10.33], "O56": [9.74, 10.0, 6.77], "O57": [2.66, 10.66, 8.82], "O58": [8.08, 4.72, 3.63], "O59": [3.86, 3.14, 0.79], "O60": [9.28, 10.05, 1.13], "O61": [11.23, 5.34, 0.81], "O62": [9.39, 4.5, 8.97], "O63": [1.52, 5.15, 10.35], "O64": [2.8, 2.41, 6.84], "O65": [12.05, 8.43, -0.02], "O66": [2.43, 5.17, 1.93], "O67": [9.97, 7.36, 7.38], "O68": [11.64, 3.03, 9.91], "O69": [3.3, 3.22, 9.47], "O70": [9.7, 1.56, 8.29], "O71": [3.51, 6.43, 4.32], "O72": [8.2, 3.64, 6.13], "O73": [6.38, 2.58, 3.97], "O74": [10.9, 7.7, 3.02], "O75": [7.8, 10.93, 9.62], "O76": [3.91, 0.74, 2.31], "O77": [11.94, 5.48, 7.62], "O78": [9.17, 7.18, 0.04], "O79": [2.93, 9.75, 0.13], "O80": [1.45, 4.36, 5.23], "O81": [5.48, 4.82, 2.44], "O82": [4.25, 0.88, 5.23], "O83": [11.83, 2.78, 6.47], "O84": [4.68, 8.94, 3.89], "O85": [0.63, 7.84, 8.44], "O86": [10.08, 10.42, 3.91], "O87": [5.85, 6.05, 6.28], "O88": [10.1, 9.11, 9.56], "O89": [4.31, 0.71, 10.6], "O90": [1.86, 8.15, 2.77], "O91": [4.45, 7.54, 1.73], "O92": [7.6, 8.51, 8.27], "O93": [3.75, 3.02, 3.64], "O94": [6.97, 8.97, -0.08], "O95": [0.71, -0.14, 6.87], "O96": [4.27, 9.36, 7.08], "O97": [5.56, 2.94, 6.74], "O98": [7.63, 7.64, 2.16], "O99": [1.78, 1.26, 0.33], "O100": [10.35, 1.06, 1.81], "O101": [12.06, 0.73, 3.94], "O102": [12.3, 7.82, 5.73], "O103": [7.41, 0.93, 6.06], "O104": [10.54, 5.09, 5.1], "O105": [9.74, 2.4, 4.11], "C106": [11.66, 10.6, 4.87]}}, "gap_in_hse06_ev": 5.37, "gap_in_r2scan_ev": 4.31, "levels": [{"charges": "+4/+3", "above_valence_edge_in_hse06_ev": 3.49, "below_conduction_edge_in_hse06_ev": 1.88, "above_valence_edge_in_r2scan_ev": 2.55}, {"charges": "+3/+2", "above_valence_edge_in_hse06_ev": 2.42, "below_conduction_edge_in_hse06_ev": 2.95, "above_valence_edge_in_r2scan_ev": 1.56}, {"charges": "+2/+1", "above_valence_edge_in_hse06_ev": 3.26, "below_conduction_edge_in_hse06_ev": 2.11, "above_valence_edge_in_r2scan_ev": 2.43}, {"charges": "+1/0", "above_valence_edge_in_hse06_ev": 3.66, "below_conduction_edge_in_hse06_ev": 1.72, "above_valence_edge_in_r2scan_ev": 2.94}, {"charges": "0/−1", "above_valence_edge_in_hse06_ev": 3.89, "below_conduction_edge_in_hse06_ev": 1.48, "above_valence_edge_in_r2scan_ev": 2.98}, {"charges": "−1/−2", "above_valence_edge_in_hse06_ev": 4.24, "below_conduction_edge_in_hse06_ev": 1.13, "above_valence_edge_in_r2scan_ev": 3.22}, {"charges": "−2/−3", "above_valence_edge_in_hse06_ev": 3.96, "below_conduction_edge_in_hse06_ev": 1.41, "above_valence_edge_in_r2scan_ev": 3.07}, {"charges": "−3/−4", "above_valence_edge_in_hse06_ev": 4.25, "below_conduction_edge_in_hse06_ev": 1.12, "above_valence_edge_in_r2scan_ev": 3.46}, {"charges": "+4/+2", "above_valence_edge_in_hse06_ev": 2.96, "below_conduction_edge_in_hse06_ev": 2.41, "above_valence_edge_in_r2scan_ev": 2.05}, {"charges": "−1/−3", "above_valence_edge_in_hse06_ev": 4.1, "below_conduction_edge_in_hse06_ev": 1.27, "above_valence_edge_in_r2scan_ev": 3.14}], "vertical_levels": [{"from_charge": "+3", "to_charge": "+4", "above_valence_edge_in_hse06_ev": 0.86, "below_conduction_edge_in_hse06_ev": 4.51}, {"from_charge": "+3", "to_charge": "+2", "above_valence_edge_in_hse06_ev": 4.71, "below_conduction_edge_in_hse06_ev": 0.66}, {"from_charge": "+2", "to_charge": "+1", "above_valence_edge_in_hse06_ev": 4.79, "below_conduction_edge_in_hse06_ev": 0.58}, {"from_charge": "+1", "to_charge": "+2", "above_valence_edge_in_hse06_ev": 1.78, "below_conduction_edge_in_hse06_ev": 3.6}, {"from_charge": "+1", "to_charge": "0", "above_valence_edge_in_hse06_ev": 4.94, "below_conduction_edge_in_hse06_ev": 0.44}, {"from_charge": "0", "to_charge": "+1", "above_valence_edge_in_hse06_ev": 2.0, "below_conduction_edge_in_hse06_ev": 3.37}, {"from_charge": "0", "to_charge": "−1", "above_valence_edge_in_hse06_ev": 5.23, "below_conduction_edge_in_hse06_ev": 0.14}, {"from_charge": "−1", "to_charge": "0", "above_valence_edge_in_hse06_ev": 2.63, "below_conduction_edge_in_hse06_ev": 2.75}, {"from_charge": "−1", "to_charge": "−2", "above_valence_edge_in_hse06_ev": 5.76, "below_conduction_edge_in_hse06_ev": -0.39, "notes_on_hse06": ["Here it lies within the conduction band."]}, {"from_charge": "−2", "to_charge": "−1", "above_valence_edge_in_hse06_ev": 2.69, "below_conduction_edge_in_hse06_ev": 2.68}, {"from_charge": "−3", "to_charge": "−2", "above_valence_edge_in_hse06_ev": 2.48, "below_conduction_edge_in_hse06_ev": 2.89}, {"from_charge": "−3", "to_charge": "−4", "above_valence_edge_in_hse06_ev": 5.22, "below_conduction_edge_in_hse06_ev": 0.16}, {"from_charge": "−4", "to_charge": "−3", "above_valence_edge_in_hse06_ev": 3.29, "below_conduction_edge_in_hse06_ev": 2.08}], "u_by_charge_in_hse06_ev": {"+3": -1.07, "+2": 0.84, "+1": 0.39, "0": 0.24, "−1": 0.35, "−2": -0.28, "−3": 0.29}, "states_in_hse06": [{"charge": "+4", "unpaired_electrons": 0, "lowest_of_the_charges_tried_at_fermi_levels": "below 2.96 eV", "formation_energy_in_r2scan_ev": -5.07, "correction_included_in_hse06_ev": 1.84, "bonds_of_the_added_C": "O at 1.25, O at 1.29, O at 1.31 Å", "unpaired_electrons_tried_in_either_method": [0], "starts": {"HSE06": 1, "r²SCAN": 9}, "largest_force_ev_per_angstrom": 0.036, "relaxed_positions_of_atoms_that_moved_over_0.15_angstrom": {"Al2": [11.55, 7.0, 7.25], "Al3": [11.86, 4.3, 6.29], "Al5": [8.29, 8.53, 0.89], "Al6": [2.96, 5.19, 9.26], "Al7": [6.92, 9.48, 9.81], "Al10": [3.32, 7.81, 3.27], "Al11": [11.87, 8.96, 9.69], "Al12": [4.29, 10.38, 8.26], "Al13": [4.6, 2.94, 10.41], "Al14": [7.49, 3.33, 0.28], "Al15": [6.84, 3.83, 2.78], "Al16": [9.29, 3.8, 4.75], "Al17": [11.11, 1.8, 3.01], "Al19": [3.71, 1.57, 0.55], "Al21": [9.93, 2.95, 9.66], "La25": [8.14, 5.46, 7.58], "La29": [9.72, 0.13, 10.96], "La30": [11.51, 9.48, 1.78], "La31": [2.16, 8.26, 6.42], "La32": [8.07, 0.67, 2.93], "La36": [5.23, 7.29, 8.22], "La37": [9.79, 1.01, 6.62], "La38": [6.79, 1.29, 8.87], "La39": [1.48, 1.87, 8.62], "La40": [0.76, 5.89, 3.67], "O43": [6.82, 6.04, 9.23], "O44": [5.21, 9.54, 9.46], "O46": [9.08, 2.44, 11.13], "O47": [7.5, 8.43, 4.99], "O48": [4.86, 0.37, 7.76], "O49": [7.06, 2.36, 1.68], "O50": [0.4, 2.66, 2.79], "O51": [3.12, 6.05, 7.7], "O52": [6.33, 3.24, 10.35], "O53": [7.49, 4.79, 1.2], "O55": [4.15, 6.12, 10.22], "O57": [2.65, 10.79, 8.69], "O59": [3.89, 3.39, 0.72], "O60": [9.16, 9.95, 1.37], "O61": [11.37, 5.46, 1.02], "O62": [9.41, 4.5, 9.16], "O65": [12.08, 8.4, -0.21], "O66": [2.39, 5.16, 2.08], "O67": [9.8, 7.33, 7.36], "O69": [3.43, 3.49, 9.26], "O70": [9.35, 1.53, 8.75], "O71": [3.08, 6.74, 4.66], "O72": [8.36, 3.36, 6.19], "O74": [10.71, 7.7, 3.05], "O75": [7.78, 11.0, 9.97], "O76": [4.13, 0.86, 2.05], "O77": [11.81, 5.35, 7.68], "O81": [5.39, 4.88, 2.78], "O83": [11.84, 2.56, 6.68], "O85": [0.56, 7.75, 8.26], "O86": [11.01, 10.47, 4.25], "O89": [4.64, 1.17, 10.4], "O90": [1.69, 8.07, 2.66], "O91": [4.33, 7.45, 1.8], "O92": [7.52, 8.73, 8.34], "O95": [0.71, -0.87, 5.75], "O96": [4.21, 9.15, 6.96], "O98": [7.47, 7.54, 2.12], "O99": [2.03, 1.36, 0.08], "O100": [10.4, 0.8, 1.83], "O101": [12.24, 0.54, 3.86], "O102": [12.07, 7.53, 5.67], "O103": [7.4, 0.83, 6.19], "O104": [10.6, 4.86, 5.14], "O105": [9.77, 2.2, 4.12], "C106": [12.2, 10.94, 4.39]}}, {"charge": "+3", "unpaired_electrons": 1, "carriers": "on or beside the defect", "formation_energy_in_r2scan_ev": -2.52, "correction_included_in_hse06_ev": 1.1, "bonds_of_the_added_C": "O at 1.33, O at 1.36, O at 1.38, La at 2.72 Å", "atoms_with_most_spin": [{"atom": "C106", "spin": 0.54}, {"atom": "O95", "spin": 0.12, "from_the_added_atom_angstrom": 1.3, "bonds": "C at 1.33, La at 2.45, La at 2.71 Å"}, {"atom": "O86", "spin": 0.11, "from_the_added_atom_angstrom": 1.4, "bonds": "C at 1.38, La at 2.50, La at 2.59, La at 2.65, La at 2.85 Å"}], "unpaired_electrons_tried_in_either_method": [1], "starts": {"HSE06": 2, "r²SCAN": 17}, "largest_force_ev_per_angstrom": 0.015, "relaxed_positions_of_atoms_that_moved_over_0.15_angstrom": {"Al2": [11.64, 7.06, 7.21], "Al11": [11.89, 8.94, 9.66], "Al12": [4.3, 10.43, 8.35], "Al14": [7.43, 3.24, 0.27], "Al15": [6.86, 3.82, 2.77], "Al21": [9.92, 2.94, 9.57], "La30": [11.6, 9.54, 1.81], "La31": [2.04, 8.61, 6.2], "La37": [9.95, 0.97, 6.48], "La38": [7.05, 1.38, 8.74], "La39": [1.4, 1.87, 8.61], "La40": [0.78, 5.89, 3.65], "O44": [5.19, 9.38, 9.38], "O46": [8.89, 2.33, 10.88], "O47": [7.52, 8.45, 4.94], "O48": [4.92, 0.43, 7.89], "O49": [7.12, 2.32, 1.72], "O50": [0.4, 2.76, 2.83], "O52": [6.21, 3.03, 10.4], "O53": [7.51, 4.73, 1.15], "O57": [2.62, 10.85, 8.73], "O61": [11.34, 5.46, 1.01], "O65": [12.11, 8.37, -0.26], "O66": [2.43, 5.17, 2.08], "O70": [9.53, 1.5, 8.62], "O71": [3.06, 6.78, 4.65], "O72": [8.31, 3.5, 6.2], "O74": [10.76, 7.73, 2.99], "O81": [5.41, 4.86, 2.72], "O83": [11.86, 2.63, 6.66], "O85": [0.65, 7.87, 8.17], "O86": [10.65, 10.63, 4.03], "O89": [4.46, 0.85, 10.68], "O90": [1.74, 8.06, 2.61], "O95": [0.26, -0.8, 5.79], "O96": [4.12, 9.25, 6.95], "O101": [12.11, 0.63, 3.83], "O102": [12.11, 7.58, 5.62], "O103": [7.44, 0.91, 6.21], "O104": [10.59, 4.94, 5.14], "C106": [12.0, 10.82, 4.17]}}, {"charge": "+2", "unpaired_electrons": 0, "carriers": "on or beside the defect", "lowest_of_the_charges_tried_at_fermi_levels": "above 2.96 eV and below 3.26 eV", "formation_energy_in_r2scan_ev": -0.96, "correction_included_in_hse06_ev": 0.59, "bonds_of_the_added_C": "O at 1.25, O at 1.33, Al at 2.10 Å", "unpaired_electrons_tried_in_either_method": [0, 2], "starts": {"HSE06": 3, "r²SCAN": 36}, "largest_force_ev_per_angstrom": 0.041, "relaxed_positions_of_atoms_that_moved_over_0.15_angstrom": {"Al1": [9.33, 9.0, 7.91], "Al6": [3.03, 4.82, 9.35], "Al11": [11.85, 8.94, 9.74], "Al17": [10.95, 2.11, 3.08], "La24": [2.49, 7.19, 0.29], "La27": [9.88, 8.5, 4.92], "La30": [11.74, 9.43, 1.72], "La31": [1.91, 9.29, 6.57], "La37": [10.14, 1.05, 6.42], "La38": [7.17, 1.41, 8.64], "O43": [6.69, 6.18, 9.22], "O46": [8.83, 2.32, 10.73], "O47": [7.59, 8.42, 4.94], "O50": [0.4, 2.78, 2.9], "O54": [12.27, 10.46, 10.47], "O55": [4.17, 5.85, 10.29], "O56": [9.82, 10.09, 6.62], "O63": [1.58, 5.0, 10.33], "O65": [12.13, 8.26, -0.29], "O67": [9.97, 7.47, 7.22], "O69": [3.3, 3.07, 9.45], "O70": [9.62, 1.49, 8.54], "O81": [5.41, 4.79, 2.58], "O83": [11.73, 2.87, 6.56], "O85": [0.68, 8.0, 8.24], "O86": [10.85, 10.75, 3.85], "O88": [10.16, 9.22, 9.43], "O90": [1.86, 7.93, 2.57], "O92": [7.64, 8.65, 8.17], "O95": [0.67, 0.04, 6.78], "O100": [10.24, 1.22, 1.8], "O101": [12.64, -0.18, 3.81], "O103": [7.51, 0.97, 6.17], "O105": [9.59, 2.5, 4.14], "C106": [11.87, 11.56, 3.6]}}, {"charge": "+1", "unpaired_electrons": 1, "carriers": "on or beside the defect", "lowest_of_the_charges_tried_at_fermi_levels": "above 3.26 eV and below 3.66 eV", "formation_energy_in_r2scan_ev": 1.47, "correction_included_in_hse06_ev": 0.17, "bonds_of_the_added_C": "O at 1.32, O at 1.42, Al at 2.05 Å", "atoms_with_most_spin": [{"atom": "C106", "spin": 0.49}, {"atom": "O101", "spin": 0.21, "from_the_added_atom_angstrom": 1.3, "bonds": "C at 1.32, La at 2.60, La at 2.60 Å"}], "other_minima": [{"uncorrected_energy_over_this_in_hse06_ev": 0.27, "unpaired_electrons": 1}, {"uncorrected_energy_over_this_in_hse06_ev": 0.4, "unpaired_electrons": 1}], "unpaired_electrons_tried_in_either_method": [1], "starts": {"HSE06": 4, "r²SCAN": 39}, "largest_force_ev_per_angstrom": 0.041, "relaxed_positions_of_atoms_that_moved_over_0.15_angstrom": {"Al6": [3.06, 4.76, 9.4], "Al11": [11.91, 8.94, 9.72], "Al12": [4.35, 10.37, 8.36], "Al13": [4.53, 2.35, 10.64], "Al19": [3.41, 1.38, 1.0], "Al21": [9.89, 2.97, 9.52], "La24": [2.45, 7.21, 0.31], "La27": [9.88, 8.56, 4.93], "La30": [11.7, 9.58, 1.8], "La31": [1.76, 9.35, 6.44], "La36": [4.92, 7.15, 8.14], "La37": [10.16, 0.99, 6.42], "La38": [7.16, 1.37, 8.64], "O44": [5.27, 9.27, 9.34], "O46": [8.88, 2.3, 10.8], "O47": [7.58, 8.46, 4.9], "O50": [0.46, 2.65, 2.84], "O51": [3.26, 5.48, 7.82], "O54": [12.33, 10.49, 10.4], "O59": [3.8, 3.14, 0.94], "O63": [1.58, 4.98, 10.33], "O65": [12.13, 8.31, -0.25], "O67": [9.98, 7.44, 7.22], "O69": [3.35, 3.02, 9.55], "O70": [9.51, 1.6, 8.51], "O76": [3.76, 0.72, 2.53], "O85": [0.71, 7.93, 8.24], "O86": [10.9, 10.66, 3.96], "O88": [10.21, 9.18, 9.43], "O89": [4.47, 0.63, 10.99], "O90": [1.86, 8.01, 2.6], "O95": [0.29, -0.1, 7.38], "O96": [4.12, 9.3, 6.91], "O101": [12.82, -0.22, 4.7], "C106": [12.05, 11.46, 3.74]}}, {"charge": "0", "unpaired_electrons": 0, "carriers": "on or beside the defect", "lowest_of_the_charges_tried_at_fermi_levels": "above 3.66 eV and below 3.89 eV", "formation_energy_in_r2scan_ev": 4.41, "bonds_of_the_added_C": "O at 1.26, Al at 2.15, La at 2.59 Å", "other_minima": [{"uncorrected_energy_over_this_in_hse06_ev": 0.06, "unpaired_electrons": 2}, {"uncorrected_energy_over_this_in_hse06_ev": 0.12, "unpaired_electrons": 0}, {"uncorrected_energy_over_this_in_hse06_ev": 0.2, "unpaired_electrons": 2}, {"uncorrected_energy_over_this_in_hse06_ev": 0.39, "unpaired_electrons": 2}, {"uncorrected_energy_over_this_in_hse06_ev": 1.04, "unpaired_electrons": 2, "carriers": "some trapped elsewhere in the film"}], "unpaired_electrons_tried_in_either_method": [0, 2], "starts": {"HSE06": 7, "r²SCAN": 44}, "largest_force_ev_per_angstrom": 0.031, "relaxed_positions_of_atoms_that_moved_over_0.15_angstrom": {"La30": [11.52, 9.6, 1.98], "La31": [1.86, 9.29, 6.57], "La37": [10.19, 0.83, 6.31], "O56": [9.56, 10.07, 6.77], "O65": [12.09, 8.37, -0.19], "O70": [9.53, 1.67, 8.33], "O85": [0.67, 7.92, 8.3], "O90": [1.82, 8.0, 2.67], "O95": [0.3, -0.18, 7.27], "O101": [13.22, -0.04, 4.69], "C106": [12.67, 11.42, 3.41]}}, {"charge": "−1", "unpaired_electrons": 1, "carriers": "on or beside the defect", "lowest_of_the_charges_tried_at_fermi_levels": "above 3.89 eV and below 4.10 eV", "formation_energy_in_r2scan_ev": 7.39, "correction_included_in_hse06_ev": 0.05, "bonds_of_the_added_C": "O at 1.36, Al at 2.02, La at 2.56, La at 3.01 Å", "atoms_with_most_spin": [{"atom": "C106", "spin": 0.6}, {"atom": "O101", "spin": 0.19, "from_the_added_atom_angstrom": 1.4, "bonds": "C at 1.36, La at 2.38, La at 2.51 Å"}], "other_minima": [{"uncorrected_energy_over_this_in_hse06_ev": 0.23, "unpaired_electrons": 1}], "unpaired_electrons_tried_in_either_method": [1, 3], "starts": {"HSE06": 3, "r²SCAN": 39}, "largest_force_ev_per_angstrom": 0.045, "relaxed_positions_of_atoms_that_moved_over_0.15_angstrom": {"Al11": [11.91, 8.98, 9.77], "Al12": [4.4, 10.51, 8.47], "Al17": [11.23, 1.83, 3.17], "La30": [11.55, 9.71, 2.15], "La31": [1.83, 9.37, 6.47], "La37": [10.24, 0.78, 6.25], "O44": [5.28, 9.33, 9.39], "O56": [9.48, 10.08, 6.79], "O62": [9.36, 4.59, 9.1], "O65": [12.1, 8.39, -0.18], "O70": [9.51, 1.78, 8.22], "O85": [0.7, 7.92, 8.31], "O90": [1.83, 8.01, 2.7], "O92": [7.65, 8.37, 8.36], "O95": [0.18, -0.22, 7.46], "O100": [10.41, 0.93, 1.93], "O101": [13.23, 0.01, 4.92], "C106": [12.58, 11.53, 3.62]}}, {"charge": "−2", "unpaired_electrons": 0, "carriers": "on or beside the defect", "formation_energy_in_r2scan_ev": 10.61, "correction_included_in_hse06_ev": 0.35, "bonds_of_the_added_C": "O at 1.60, Al at 2.03, La at 2.46, La at 2.50, La at 2.53 Å", "other_minima": [{"uncorrected_energy_over_this_in_hse06_ev": 0.09, "unpaired_electrons": 0}, {"uncorrected_energy_over_this_in_hse06_ev": 0.24, "unpaired_electrons": 0}], "unpaired_electrons_tried_in_either_method": [0, 2], "starts": {"HSE06": 3, "r²SCAN": 35}, "largest_force_ev_per_angstrom": 0.008, "relaxed_positions_of_atoms_that_moved_over_0.15_angstrom": {"Al2": [13.12, 6.97, 7.47], "Al3": [11.76, 4.6, 6.28], "Al6": [2.92, 4.87, 9.5], "Al7": [6.94, 9.52, 9.62], "Al8": [3.78, 4.63, 2.49], "Al10": [3.78, 7.79, 3.09], "Al11": [11.98, 9.02, 9.9], "Al12": [4.34, 10.51, 8.41], "Al13": [4.5, 2.45, 10.74], "Al18": [2.09, 10.73, 10.54], "Al19": [3.3, 1.69, 1.25], "Al20": [5.04, 1.09, 3.79], "La22": [5.0, 10.12, 0.84], "La23": [1.72, 2.1, 4.63], "La24": [2.29, 7.42, 0.29], "La27": [10.19, 8.18, 5.29], "La28": [6.35, 9.9, 5.57], "La31": [2.41, 9.46, 5.44], "La34": [10.93, 6.08, 9.83], "La36": [4.8, 7.24, 8.21], "La37": [10.53, 0.63, 6.19], "La40": [1.09, 6.18, 3.79], "La41": [6.39, 6.71, 3.97], "La42": [0.94, 3.72, 0.53], "O43": [6.59, 6.25, 9.19], "O44": [5.19, 9.49, 9.56], "O45": [6.39, 10.94, 2.9], "O47": [7.71, 8.11, 5.1], "O48": [4.96, 0.6, 8.13], "O50": [0.22, 2.98, 2.78], "O51": [2.87, 5.67, 7.9], "O54": [12.33, 10.71, 10.15], "O57": [2.81, 11.08, 8.96], "O59": [3.72, 3.39, 1.01], "O61": [10.97, 5.25, 0.45], "O65": [12.04, 8.69, 0.15], "O66": [2.3, 5.46, 1.78], "O67": [9.59, 7.24, 7.57], "O68": [11.66, 2.81, 9.85], "O69": [3.32, 3.15, 9.64], "O71": [3.85, 6.13, 3.74], "O73": [6.28, 2.46, 3.95], "O75": [7.81, 11.03, 9.75], "O76": [3.7, 0.85, 2.69], "O77": [12.07, 5.56, 7.7], "O82": [4.37, 0.69, 5.36], "O84": [4.8, 8.65, 4.21], "O85": [1.05, 7.61, 8.91], "O87": [5.67, 6.11, 6.33], "O88": [10.25, 9.12, 9.5], "O89": [4.43, 0.77, 11.34], "O90": [2.12, 8.35, 2.99], "O91": [4.52, 7.84, 1.49], "O92": [7.48, 8.96, 8.08], "O93": [3.47, 3.44, 3.79], "O95": [0.94, 0.0, 6.7], "O98": [7.59, 7.55, 2.02], "O99": [1.72, 1.38, 0.6], "O102": [14.09, 7.47, 5.9], "O104": [10.39, 5.12, 5.25], "C106": [12.59, 8.02, 5.82]}}, {"charge": "−3", "unpaired_electrons": 1, "carriers": "on or beside the defect", "lowest_of_the_charges_tried_at_fermi_levels": "above 4.10 eV and below 4.25 eV", "formation_energy_in_r2scan_ev": 13.68, "correction_included_in_hse06_ev": 0.61, "bonds_of_the_added_C": "Al at 2.03, La at 2.40, La at 2.42, La at 2.95 Å", "atoms_with_most_spin": [{"atom": "C106", "spin": 0.76}, {"atom": "La31", "spin": 0.11, "from_the_added_atom_angstrom": 2.4, "bonds": "O at 2.34, O at 2.35, C at 2.40, O at 2.41, O at 2.60, O at 2.92 Å"}], "unpaired_electrons_tried_in_either_method": [1], "starts": {"HSE06": 1, "r²SCAN": 35}, "largest_force_ev_per_angstrom": 0.036, "relaxed_positions_of_atoms_that_moved_over_0.15_angstrom": {"Al1": [9.12, 8.83, 8.15], "Al2": [12.82, 7.48, 7.22], "Al3": [11.9, 4.66, 6.13], "Al4": [4.45, 1.77, 6.92], "Al6": [3.02, 4.72, 9.65], "Al7": [6.82, 9.34, 9.7], "Al8": [3.85, 4.46, 2.58], "Al10": [3.6, 7.59, 3.07], "Al12": [4.39, 10.55, 8.36], "Al13": [4.43, 2.28, 10.94], "Al15": [7.02, 3.72, 2.48], "Al18": [2.05, 10.65, 10.48], "Al19": [3.11, 1.5, 1.35], "Al20": [4.81, 1.49, 3.78], "La22": [4.92, 10.04, 1.02], "La24": [2.18, 7.39, 0.34], "La25": [7.83, 5.74, 7.62], "La27": [9.82, 8.29, 5.21], "La28": [6.07, 10.09, 5.25], "La29": [9.54, -0.03, 11.25], "La30": [11.52, 9.78, 2.4], "La31": [2.42, 9.28, 5.52], "La33": [9.46, 6.0, 1.8], "La34": [11.08, 6.03, 9.63], "La35": [6.1, 5.88, 11.47], "La36": [4.65, 7.23, 8.15], "La37": [10.78, 0.37, 6.2], "La38": [7.69, 0.87, 8.25], "La40": [0.7, 5.9, 3.4], "La41": [6.32, 6.66, 3.99], "O43": [6.39, 6.01, 9.25], "O44": [5.09, 9.45, 9.52], "O45": [6.18, 11.18, 2.93], "O46": [8.78, 2.15, 10.33], "O47": [7.48, 8.33, 4.93], "O48": [5.05, 0.65, 8.14], "O49": [7.48, 2.23, 1.53], "O51": [3.49, 5.18, 8.08], "O52": [5.99, 2.87, 10.55], "O53": [7.76, 4.63, 0.83], "O54": [12.26, 10.75, 10.04], "O55": [3.95, 5.95, 10.53], "O56": [9.2, 10.17, 7.01], "O57": [2.82, 11.05, 8.93], "O59": [3.62, 3.19, 1.19], "O60": [9.08, 10.03, 1.19], "O61": [11.59, 5.67, 1.27], "O64": [2.89, 2.53, 6.94], "O65": [11.97, 8.83, 0.21], "O66": [2.41, 5.32, 1.86], "O67": [9.61, 7.29, 7.48], "O69": [3.13, 2.97, 9.95], "O70": [9.94, 1.58, 8.1], "O71": [3.92, 6.0, 3.8], "O72": [8.16, 3.75, 6.03], "O74": [10.69, 7.66, 3.11], "O75": [7.78, 10.8, 9.72], "O76": [3.41, 0.74, 2.84], "O77": [12.12, 5.84, 7.4], "O78": [9.2, 7.27, -0.11], "O79": [2.78, 9.77, 0.04], "O80": [1.45, 4.48, 5.09], "O81": [5.59, 4.76, 2.24], "O82": [4.3, 0.88, 5.39], "O83": [11.93, 2.96, 6.49], "O84": [4.52, 8.69, 4.1], "O85": [0.77, 7.59, 8.9], "O86": [9.94, 10.4, 4.05], "O87": [5.76, 6.19, 6.27], "O89": [4.36, 0.6, 11.53], "O90": [1.91, 8.03, 2.92], "O91": [4.4, 7.76, 1.52], "O92": [7.4, 8.46, 8.34], "O93": [3.81, 3.16, 3.86], "O94": [6.8, 8.94, -0.1], "O95": [1.2, 0.12, 6.61], "O96": [4.36, 9.51, 6.92], "O98": [7.56, 7.48, 2.0], "O99": [1.6, 1.29, 0.53], "O100": [10.38, 0.89, 1.93], "O102": [14.53, 7.58, 6.7], "O103": [7.31, 0.95, 5.87], "C106": [12.09, 8.8, 5.87]}}, {"charge": "−4", "unpaired_electrons": 0, "carriers": "on or beside the defect", "lowest_of_the_charges_tried_at_fermi_levels": "above 4.25 eV", "formation_energy_in_r2scan_ev": 17.13, "correction_included_in_hse06_ev": 1.24, "bonds_of_the_added_C": "Al at 1.98, La at 2.42, La at 2.45, La at 2.51 Å", "other_minima": [{"uncorrected_energy_over_this_in_hse06_ev": 0.07, "unpaired_electrons": 0}], "unpaired_electrons_tried_in_either_method": [0], "starts": {"HSE06": 2, "r²SCAN": 30}, "largest_force_ev_per_angstrom": 0.025, "relaxed_positions_of_atoms_that_moved_over_0.15_angstrom": {"Al1": [9.08, 8.8, 8.15], "Al2": [12.8, 7.62, 7.15], "Al3": [11.91, 4.72, 6.13], "Al4": [4.46, 1.78, 6.92], "Al5": [8.29, 8.54, 0.74], "Al6": [3.0, 4.73, 9.63], "Al7": [6.8, 9.34, 9.71], "Al8": [3.85, 4.46, 2.57], "Al10": [3.63, 7.58, 3.05], "Al11": [11.85, 9.08, 9.93], "Al12": [4.39, 10.56, 8.35], "Al13": [4.42, 2.28, 10.94], "Al15": [7.02, 3.74, 2.47], "Al18": [2.05, 10.65, 10.47], "Al19": [3.1, 1.5, 1.37], "Al20": [4.81, 1.49, 3.79], "La22": [4.92, 10.04, 1.05], "La23": [1.76, 1.93, 4.81], "La24": [2.16, 7.41, 0.31], "La25": [7.78, 5.71, 7.64], "La27": [9.89, 8.13, 5.22], "La28": [6.11, 10.08, 5.26], "La29": [9.54, -0.03, 11.25], "La30": [11.52, 9.78, 2.43], "La31": [2.44, 9.32, 5.46], "La32": [8.14, 0.57, 3.3], "La33": [9.47, 6.01, 1.76], "La34": [11.06, 6.06, 9.52], "La35": [6.07, 5.88, 11.47], "La36": [4.61, 7.25, 8.13], "La37": [10.81, 0.11, 6.27], "La38": [7.71, 0.86, 8.24], "La40": [0.74, 5.88, 3.36], "La41": [6.34, 6.68, 4.0], "O43": [6.35, 5.97, 9.26], "O44": [5.08, 9.46, 9.53], "O45": [6.19, 11.2, 2.92], "O46": [8.77, 2.15, 10.32], "O48": [5.05, 0.67, 8.16], "O49": [7.48, 2.24, 1.52], "O50": [0.46, 2.76, 2.81], "O51": [3.47, 5.19, 8.07], "O52": [5.97, 2.88, 10.56], "O53": [7.75, 4.64, 0.81], "O54": [12.26, 10.76, 10.04], "O55": [3.92, 5.96, 10.51], "O56": [9.08, 10.14, 7.01], "O57": [2.83, 11.05, 8.92], "O58": [8.15, 4.74, 3.49], "O59": [3.61, 3.18, 1.2], "O60": [9.06, 10.05, 1.17], "O61": [11.6, 5.61, 1.33], "O62": [9.47, 4.49, 8.82], "O63": [1.39, 5.11, 10.26], "O64": [2.91, 2.56, 6.95], "O65": [11.96, 8.84, 0.2], "O66": [2.43, 5.32, 1.82], "O67": [9.58, 7.22, 7.55], "O69": [3.12, 2.99, 9.96], "O70": [9.98, 1.5, 8.15], "O71": [3.91, 5.99, 3.78], "O72": [8.17, 3.77, 6.01], "O74": [10.73, 7.63, 3.08], "O75": [7.77, 10.79, 9.72], "O76": [3.41, 0.73, 2.86], "O77": [12.12, 5.94, 7.35], "O78": [9.19, 7.29, -0.13], "O79": [2.78, 9.78, 0.04], "O80": [1.45, 4.49, 5.07], "O81": [5.59, 4.76, 2.22], "O82": [4.33, 0.89, 5.4], "O83": [11.96, 3.04, 6.55], "O84": [4.6, 8.66, 4.04], "O85": [0.8, 7.63, 8.89], "O86": [9.9, 10.34, 4.03], "O87": [5.74, 6.18, 6.28], "O89": [4.35, 0.59, 11.55], "O90": [1.93, 8.04, 2.9], "O91": [4.4, 7.75, 1.48], "O92": [7.38, 8.41, 8.38], "O93": [3.81, 3.15, 3.86], "O94": [6.78, 8.94, -0.09], "O95": [1.28, 0.19, 6.57], "O96": [4.41, 9.51, 6.92], "O97": [5.6, 3.07, 6.67], "O98": [7.56, 7.5, 2.01], "O99": [1.61, 1.29, 0.53], "O100": [10.39, 0.88, 1.92], "O101": [12.02, 0.63, 4.07], "O102": [14.54, 7.62, 6.66], "O103": [7.32, 0.96, 5.86], "C106": [12.04, 8.98, 5.93]}}]}